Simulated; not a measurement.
{"formula": "Rb3Sm3US8", "space_group": "R-3m", "property": "electric field gradients and quadrupole couplings", "method": {"name": "r²SCAN+rVV10", "program": "our DFT code", "known_error": "In our tests on 74 crystals, none a known magnet or with a U, 83 quadrupole couplings lay typically 10% from the measured ones, but small ones can be far off, and in four salts with nearly degenerate d orbitals Fe's Mössbauer splittings were mostly 1.6 to 3 times too large."}, "notes": ["The gradients are for atoms at rest. Vzz is the tensor's principal value of largest size. A coupling is the size of eQVzz/h, for the isotope's tabulated quadrupole moment Q (Stone, IAEA, INDC(NDS)-0833, 2021). A site's number counts its element's sites in the structure's order.", "Spin–orbit coupling is left out, which can move the gradients at and beside U. In our tests it moved some heavy elements' by next to nothing, and Bi's in Bi₂Se₃ by over half.", "Any hyperfine field from the 4f moments of Sm is left out.", "The remaining notes are on the crystal's structure and ground state.", "Sm is calculated as trivalent, with its 4f electrons held in the core, so their moment and levels are left out. Its PAW file is pslibrary's, regenerated with an added f projector that was set by agreement with VASP.", "Sm's empty 4f level may really lie below the conduction band, and narrow the gap.", "A partly filled 5f shell has several states in r²SCAN, and a calculation can end in one that is up to 0.1 eV per atom above the lowest, with another gap and another ranking of the magnetic orders.", "The ground state's moments on uranium are the spins alone, without the orbital moments that spin–orbit coupling brings. The real moments on uranium, and their order, may be quite different, or they may vanish.", "r²SCAN puts the filled 5f levels of uranium too high and the empty ones too low, so the real gap may be much wider than r²SCAN's.", "r²SCAN+rVV10 can choose the wrong magnetic order, or give one to a crystal that really has none."], "caution": "The crystal's structure or ground state is in some doubt; see the notes after the results.", "structure": {"cell": {"a": 8.196, "c": 23.123}, "sites": [["Rb", "9d", 0.5, 0, 0.5], ["Sm", "9e", 0.5, 0, 0], ["U", "3a", 0, 0, 0], ["S", "6c", 0, 0, 0.268], ["S", "18h", 0.1622, 0.8378, 0.0635]], "relaxed_in": "r²SCAN+rVV10", "starting_structure": "a calculated one from the Alexandria database"}, "values": {"sites": {"Rb": {"Vzz_1e21_V_per_m2": -5.58, "asymmetry": 0.35, "Vzz_axis": "along c", "isotope": "87Rb", "quadrupole_coupling_size_MHz": 18.0, "highest_NQR_line_MHz": 9.19}, "Sm": {"Vzz_1e21_V_per_m2": null}, "U": {"Vzz_1e21_V_per_m2": null}, "S1": {"Vzz_1e21_V_per_m2": 0.45, "asymmetry": 0.15, "isotope": "33S", "quadrupole_coupling_size_MHz": 0.757, "highest_NQR_line_MHz": 0.38}, "S2": {"Vzz_1e21_V_per_m2": -0.51, "asymmetry": 0.36, "isotope": "33S", "quadrupole_coupling_size_MHz": 0.848, "highest_NQR_line_MHz": 0.433}}}, "ground_state": {"method": "r²SCAN+rVV10", "program": "our DFT code", "energy_above_hull_meV_per_atom": 9, "magnetic_order_without_4f_moments": "antiferromagnetic"}, "notes_on_the_results": {"notes": ["In 10²¹ V/m², Vzz comes out as +5.91 (asymmetry 0.21) at Sm. That isn't given as a value, since the 4f electrons are frozen as a round shell, which leaves out their own gradient.", "In 10²¹ V/m², Vzz comes out as +12.0 (asymmetry 0.16) at U. That isn't given as a value, since the f shell may be partly filled, and this calculation can't be relied on for which of its orbitals are filled.", "The gradients are those of the magnetic state, whose order, uneven filling of the orbitals or slight distortion can give a site a gradient or an asymmetry that the structure's symmetry forbids. Where it makes a site's atoms differ, the largest is given. Vzz runs from +5.60 to +5.91 at Sm and from −0.51 to −0.42 at S2. An NQR line leaves out the hyperfine field of that order, which would split it.", "The remaining notes are on the crystal's structure and ground state.", "A further run in VASP shows that spin–orbit coupling may open, close or invert a gap in the ground state."]}, "run_times": {"this_property": ["Our DFT code, r²SCAN+rVV10 single point with electric field gradients (30 atoms, 48 k-points, spin-polarised): 16 min on 16 vCPUs (Intel Xeon)."]}}